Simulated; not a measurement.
{"film": "amorphous In–Ga oxide (In:Ga = 1:5)", "defect": "one H in an oxygen vacancy", "method": "Plane-wave PAW DFT in VASP 6.6.1, with the potentials In_d, Ga_d_GW, Zn, O and H, at 450 eV, in a periodic amorphous cell of about 72 metal atoms, made self-consistent at the one k-point (¼, ¼, ¼). Each run begins with a rough one in PBEsol, which in a charged cell gives a BRMIX warning, as it starts from neutral atoms. Every run is a single point at a structure that r²SCAN relaxed in our DFT code, in a cell that a learned potential had quenched. A defect's structure is a minimum from a search about one site. It needn't be the lowest there, nor its charge the stable one. The cell has one defect for about 100 O, and a uniform background cancels any charge. Its O are matched to the perfect film's by the least movement, which also names any vacant site, and a distance from the defect is from the nearest of that site and its H. r²SCAN and LAK are meta-GGAs, and HSE06 is a screened hybrid. A quadrupole coupling, as NMR sees it, is C_Q = eQV_zz/h, where V_zz is the largest principal value in size of the electric field gradient at the nucleus, with the atoms at rest and no spin. η is that tensor's asymmetry, from 0 to 1, and near 1 the sign of C_Q means little. Q is 2.85783 for ²H, −25.58 for ¹⁷O, 772 for ¹¹⁵In, 107 for ⁷¹Ga and 122 for ⁶⁷Zn, in mb (Pyykkö, Mol. Phys. 116, 1328, 2018), the last good to 8%. The cores are frozen, so their polarisation is left out. The atoms described are any H, any hydroxyl's O, the nearest metal to any H on metal and, where electrons are trapped, the nearby metal or pair of metals whose spheres gain most s electrons in r²SCAN. Beside an H, those must also match the metals that hold the electrons in our DFT code. If that leaves no O or no metal, the most changed one is added, which is that within 4 Å whose 1s level the defect moves most, up or down. In, Ga and Zn count as bonded to O within 2.65, 2.35 and 2.5 Å, and to H within 2.45, 2.2 and 2.25, and H to O within 1.3.", "film's_making": "The film is modelled by 8 cubic, periodic and stoichiometric cells of 180 atoms, with no surface and no hydrogen of their own. A learned potential cooled each from a melt, at 10 K/ps from 1,900 to 700 K, at no pressure. r²SCAN relaxed the cells to zero pressure, though a cube keeps a shear stress of about 1 GPa, and aged them: it put a vacancy (neutral, and +2) or a proton at each O, or a hydride beside each metal atom, relaxed, undid that and relaxed again, and kept any form that was over 0.04 eV lower with no O–O or metal–metal bond. A wider search can still find lower ones. A sputtered or ALD film isn't made so, and its structure may differ.", "known_errors": "Against PySCF's r²SCAN with all electrons in 11 small molecules, the gradients at In, Ga and Zn were on average 10 to 12% too small with the usual potentials, and 2 to 4% with semicore ones, which free the next s and p shells. With either they were about 4% too small at O, and 3% too large at H. In four cells of amorphous InGaZnO₄, semicore potentials raised In's by 10%, Ga's by 9% and Zn's by 4%. No value here is corrected for that. In five defects' cells with the usual potentials, a cutoff of 600 eV or four k-points moved an element's in r²SCAN by under 1% on average. No larger cell was tried, and no second code has repeated a film.", "lab_check": "Against seven measured couplings of Zn, Ga and O in crystalline oxides and hydroxides, r²SCAN's median miss was 20%, which misses our bar of 15%, LAK's 20% and HSE06's 18%. r²SCAN's were 20 to 26% too small at three Ga, 43% at the one Zn, and up to 17% too large at three O. With semicore potentials, which we tried afterwards, its median miss was 18%. We found none at In or H, or in a film.", "series": "Quadrupole couplings: single H atoms in oxygen vacancies in amorphous In–Ga oxide (In:Ga = 1:5)", "cell": {"name": "cell 2, site 177", "atoms_with_no_defect": "In12 Ga60 O108", "side_Å": 12.98, "film's_density_g/cm³": 5.5}, "charge": "+1", "hydrogen_is": "H on metal", "metals_about_the_vacant_site_in_the_perfect_film": "InGa2", "atoms_within_4_Å_of_the_defect_or_described_below,_by_their_numbers_in_this_cell,_xyz_in_Å": "the vacant site: 0.22 0.11 0.18; H 179: 0.00 0.00 0.00; Ga 65: -1.60 0.05 0.20; In 4: 0.75 1.73 1.62; Ga 27: 2.08 -1.25 0.58; O 142: -1.45 1.82 1.22; O 171: 2.23 0.20 1.95; O 130: 2.88 0.04 -0.57; O 116: -1.81 -0.87 2.01; O 99: 0.90 -2.23 1.71; O 136: -2.41 -1.57 -0.44; O 114: -2.59 1.19 -0.93; O 80: 1.78 -2.37 -0.95; O 121: 1.90 2.82 0.28; O 89: 0.60 2.19 -2.47; Ga 49: -0.61 -2.08 2.70; O 103: -0.13 1.18 3.43; Ga 39: 2.04 2.84 -1.56; Ga 13: -1.82 -2.95 -1.53; Ga 59: 0.79 0.83 -3.67; O 139: -0.66 -3.92 -0.39; Ga 46: -1.75 2.03 3.07", "nuclei": [{"nucleus": "²H of atom 179", "is": "an H on metal", "neighbours_(and_how_many_O_each_metal_has)": "Ga at 1.62 Å (4 O); nearest O at 2.63 and 2.84 Å", "C_Q_MHz": {"r²SCAN": 0.063, "LAK": 0.066, "HSE06": 0.064}, "η": {"r²SCAN": 0.13, "LAK": 0.13, "HSE06": 0.14}}, {"nucleus": "¹⁷O of atom 130", "is": "the most changed O within 4 Å", "neighbours_(and_how_many_O_each_metal_has)": "Ga at 1.90 Å (5 O), In at 2.12 Å (5 O), In at 2.13 Å (6 O)", "from_the_defect_Å": 2.76, "in_the_perfect_film": "Ga at 1.93 Å (4 O), Ga at 2.17 Å (6 O), In at 2.21 Å (6 O), In at 2.22 Å (5 O)", "moved_from_there_Å": 0.33, "in_the_perfect_film_in_r²SCAN": {"C_Q_MHz": 3.78, "η": 0.59}, "C_Q_MHz": {"r²SCAN": 3.35, "LAK": 3.12, "HSE06": 3.55}, "η": {"r²SCAN": 0.76, "LAK": 0.75, "HSE06": 0.76}}, {"nucleus": "⁷¹Ga of atom 65", "is": "the nearest metal to an H on metal", "neighbours": "O at 1.89, 1.92, 2.04 and 2.05 Å; H at 1.62 Å; nearest metal Ga at 3.09 Å", "from_the_defect_Å": 1.62, "in_the_perfect_film": "O at 1.84, 1.90, 1.92, 2.02 and 2.05 Å; nearest metal Ga at 3.07 Å", "moved_from_there_Å": 0.07, "in_the_perfect_film_in_r²SCAN": {"C_Q_MHz": 18.3, "η": 0.62}, "C_Q_MHz": {"r²SCAN": 16.9, "LAK": 17.0, "HSE06": 17.5}, "η": {"r²SCAN": 0.75, "LAK": 0.74, "HSE06": 0.73}}], "other_atoms_within_4_Å": {"columns": "the atom (and its neighbours), its distance from the defect in Å, C_Q in MHz in the perfect film in r²SCAN, the same here in r²SCAN, LAK and HSE06, and η here in r²SCAN", "rows": ["In 4 (5 O, was 6 O) 2.23 216 350 346 366 0.59", "Ga 27 (5 O, was 6 O) 2.33 -11.7 23.4 23.7 24.1 0.40", "O 142 (InGa3) 2.61 -2.68 2.35 2.22 2.50 0.71", "O 171 (In2Ga2) 2.68 -2.22 -3.24 -3.05 -3.36 0.83", "O 116 (Ga3) 2.84 5.67 5.86 5.58 6.02 0.27", "O 99 (Ga3) 2.88 4.67 5.00 4.77 5.11 0.54", "O 136 (Ga3) 2.91 6.70 6.60 6.29 6.75 0.28", "O 114 (Ga3) 3.00 5.10 5.21 4.80 5.48 0.43", "O 80 (InGa2) 3.11 5.41 4.69 4.32 4.89 0.79", "O 121 (InGa2) 3.19 3.01 3.38 3.08 3.61 0.46", "O 89 (InGa2) 3.35 6.33 5.58 5.22 5.77 0.12", "Ga 49 (4 O) 3.44 16.0 15.8 15.9 16.6 0.42", "O 103 (InGa2) 3.44 4.74 4.67 4.34 4.85 0.21", "Ga 39 (4 O) 3.71 13.7 23.0 23.1 24.0 0.65", "Ga 13 (4 O) 3.79 -21.5 -21.8 -21.9 -22.7 0.76", "Ga 59 (4 O) 3.84 12.5 13.8 13.8 14.3 0.46", "O 139 (Ga3) 3.99 5.70 5.61 5.24 5.81 0.22", "Ga 46 (4 O) 3.99 22.1 22.4 22.3 22.8 0.72"]}, "run_times": ["r²SCAN ground state, with core levels and field gradients, in VASP, 2 runs (180 atoms): 622 to 683 s each on 16 vCPUs (AMD EPYC, Intel Xeon).", "LAK ground state, with core levels and field gradients, in VASP (180 atoms): 907 s on 16 vCPUs (Intel Xeon).", "HSE06 ground state, with core levels and field gradients, in VASP (180 atoms): 3,425 s on 16 vCPUs (Intel Xeon)."]}